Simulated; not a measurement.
{"formula": "YAs", "space_group": "Fm-3m", "property": "plasma frequency and Fermi velocity", "method": {"name": "r²SCAN", "program": "The DFT code and BoltzTraP2 26.3.1", "known_error": "In our tests on 28 metals, its plasma frequencies missed the measured ones by 13% in the median and were mostly too high, most of all in the magnets Fe and FeSn, at 1.7 and 2.6 times the measured."}, "notes": ["BoltzTraP2 interpolated the bands from 145 irreducible k-points. The sums over the Fermi surface are at 300 K, without spin–orbit coupling. The plasma frequency is Drude's, unscreened. All electrons are taken to have one mean free path λ, which isn't calculated. Correlations that make electrons heavier are left out."], "values": {"plasma_frequency_eV": 1.72, "rms_fermi_velocity_1e5_m_per_s": 6.02, "resistivity_times_mean_free_path_1e-16_ohm_m2": 103}, "structure": {"cell": {"a": 5.825}, "sites": [["Y", "4a", 0, 0, 0], ["As", "4b", 0.5, 0.5, 0.5]], "relaxed_in": "r²SCAN", "starting_structure": "a measured one from the Crystallography Open Database"}, "ground_state": {"method": "r²SCAN", "program": "dft", "energy_above_hull_meV_per_atom": 0, "magnetic_order": "none"}, "run_times": {"this_property": ["r²SCAN single point with band energies, 3 runs (2 atoms, 1,024 k-points): from 1 s (bands at 56 k-points) to 5 s (bands at 320 k-points) on 4 vCPUs, summing to 8 s.", "BoltzTraP2, band interpolation and Boltzmann transport, 2 runs (2 atoms, 4 bands): 7 s (145 irreducible k-points) and 8 s (56 irreducible k-points) on 4 vCPUs (Intel Xeon).", "Together these used 92 vCPU-seconds."]}}